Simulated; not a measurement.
{"formula": "FrCeAuS3", "space_group": "Cmcm", "property": "spin–orbit splittings at the band edges", "method": {"name": "r²SCAN with spin–orbit coupling", "program": "dft", "known_error": "In our tests on 11 semiconductors with no atom heavier than tellurium, r²SCAN's split-off energies were typically 5% under the measured ones (in Carrier and Wei, arXiv:cond-mat/0403409), while its gaps are usually too narrow, and its spin splittings have had only one test against measurement (Sakano et al., arXiv:1205.3005)."}, "notes": ["The bands, and so the gap, were made self-consistent with spin–orbit coupling, with no atom moved.", "The crystal has an inversion, which with time reversal keeps every level twofold, so no band's spins are split.", "Coordinates of k are in the reciprocal axes of the conventional cell.", "The remaining notes are on the crystal's structure and ground state.", "Nearly all the compounds of Fr from which the hull is built are copies of like elements' compounds, so a missing competing phase is likelier than usual.", "r²SCAN leaves the 4f electron of trivalent Ce at the Fermi level, which can make an insulator a metal. A partly filled 4f shell has several states in r²SCAN, and a calculation can end in one that is up to 0.1 eV per atom above the lowest.", "With spin–orbit coupling a gap in r²SCAN+rVV10 is usually too narrow, so it needn't be nearer the real one than the gap without."], "caution": "The crystal's structure or ground state is in some doubt; see the notes after the results.", "structure": {"cell": {"a": 4.125, "b": 15.517, "c": 10.467}, "sites": [["Fr", "4c", 0, 0.2591, 0.25], ["Au", "4c", 0, 0.5487, 0.25], ["Ce", "4a", 0, 0, 0], ["S", "4c", 0, 0.9461, 0.25], ["S", "8f", 0, 0.3844, 0.541]], "relaxed_in": "r²SCAN+rVV10", "starting_structure": "a guess, made by putting other elements into a structure that a learned potential had relaxed, and scaling its cell"}, "values": {"r²SCAN_gap_without_the_coupling_eV": 0.92, "r²SCAN_gap_with_the_coupling_eV": 0.75, "valence_top_at": "zone-boundary point k = (0, 1, 0)", "conduction_bottom_at": "zone-boundary point k = (0.5, 0.5, 0)", "valence_spin_splitting_meV": 0, "valence_spin_splitting_coefficient_α_eV_Å": 0, "conduction_spin_splitting_meV": 0, "conduction_spin_splitting_coefficient_α_eV_Å": 0}, "ground_state": {"method": "r²SCAN+rVV10", "program": "dft", "energy_above_hull_meV_per_atom": 0, "magnetic_order": "none"}, "notes_on_the_results": {"notes": ["Without the coupling, neither edge is a threefold level that lies clear of the other bands, so no split-off energy is given.", "The remaining notes are on the crystal's structure and ground state.", "At its size, the gap in r²SCAN+rVV10 is typically 20 to 40% too narrow, by our tests, and can be under half the real one.", "Its Ce comes out tetravalent, with no moment, which is doubtful in a compound without N, O, F or Cl: in our tests Ce was trivalent in all 30 such compounds that had a gap and a measured structure, though most of their formulas ask for that. So the real crystal, if it exists, may have moments on Ce, and then a narrower gap or none, whatever the method's usual error."]}, "run_times": {"this_property": ["r²SCAN single point, 2 runs (12 atoms): 45 s (48 k-points) and 75 s (120 k-points) on 4 vCPUs (Intel Xeon).", "r²SCAN single point with band energies (12 atoms, 80 k-points, bands at 100 k-points): 47 s on 16 vCPUs (Intel Xeon).", "r²SCAN single point with band energies (12 atoms, 80 k-points, bands at 19 k-points): 78 s on 4 vCPUs (Intel Xeon).", "r²SCAN+SOC single point with band energies (12 atoms, 81 k-points, with a search for the band edges over many further k-points): 5.9 min on 16 vCPUs (Intel Xeon).", "Together these used 2.0 vCPU-hours."]}}